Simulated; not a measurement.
{"formula": "Bi2MoO6", "space_group": "Pca2_1", "property": "large polarons", "method": {"name": "r²SCAN, by Fröhlich's model and Feynman's solution of it, from the band masses, the Born charges and the vibrations at Γ", "program": "dft", "known_error": "In our tests on six simple semiconductors and halides, the electrons' coupling lay within 20% of the value that follows from measurements in five (listed by Devreese, arXiv:cond-mat/0004497) and was half of it in CuCl (whose measured phonon we took from memory), and holes, edges of d or f bands and compounds of Pb, Bi or Po weren't tested."}, "notes": ["Spin–orbit coupling is left out. Where an edge is made of the levels of Bi, other than s levels, it can change that carrier's mass severalfold, and the other values change with the mass.", "Masses are in electron masses, at the polar phonons' energy from each band edge, and α is the Fröhlich coupling. The model leaves out short-range forces, which can trap a carrier whatever its α.", "Here k is in the reciprocal vectors of the cell that is given."], "caution": "Some of these results are doubtful; see the notes after them.", "values": {"electron_frohlich_coupling": 3.32, "electron_polaron_binding_meV": 180, "electron_polaron_mass_m_e": 4.6, "hole_frohlich_coupling": 4.44, "hole_polaron_binding_meV": 244, "hole_polaron_mass_m_e": 11, "mean_longitudinal_polar_phonon_meV": 51}, "structure": {"cell": {"a": 5.539, "b": 16.319, "c": 5.551}, "sites": [["Bi", "4a", 0.0257, 0.0772, 0.0123], ["Bi", "4a", 0.0234, 0.5771, 0.5], ["Mo", "4a", 0.0073, 0.7496, 0.9805], ["O", "4a", 0.0724, 0.6431, 0.8836], ["O", "4a", 0.0816, 0.1445, 0.4002], ["O", "4a", 0.1976, 0.272, 0.7143], ["O", "4a", 0.2229, 0.7714, 0.6376], ["O", "4a", 0.2355, -0.0004, 0.7256], ["O", "4a", 0.2356, 0.4996, 0.2111]], "relaxed_in": "r²SCAN", "starting_structure": "a measured one from the Crystallography Open Database"}, "ground_state": {"method": "r²SCAN", "program": "dft", "energy_above_hull_meV_per_atom": 0, "magnetic_order": "none"}, "notes_on_the_results": {"notes": ["ε∞ is 5.83 and ε₀ is 40.3, and 1/ε∞ − 1/ε₀, as a mean over directions, is 0.146. The longitudinal polar modes that screen most lie between 15 and 103 meV. One mean stands for them only roughly.", "Electrons, at a point near k = (0.2, 0, 0): the conductivity mass is 1.9, and α uses ⟨√m⟩² = 1.7. Summed over the polar modes, α is 3.32, and with a mean phonon of 52 meV the length √(ħ/2mω) is 6.6 Å. The polaron is bound by 180 meV, and its mass is 4.6. With the band's anisotropy, the coupling adds to the polaron's mass, to first order, as α = 3.99 would in a round band. By direction and band, the masses run from about 0.85 to 6.5 or more, so one mass stands for them only roughly.", "Holes, at Γ: the conductivity mass is 3.4, and α uses ⟨√m⟩² = 3.1. Summed over the polar modes, α is 4.44, and with a mean phonon of 51 meV the length √(ħ/2mω) is 4.9 Å. The polaron is bound by 244 meV, and its mass is 11. So heavy a carrier, with so short a length, may really be a small polaron, which this model doesn't describe.", "Each band within 0.12 eV of an edge is calculated out to 0.4 Å⁻¹ from it, and interpolated smoothly between the calculated directions. The conductivity mass is from the carriers' mean squared speed in those bands, by Boltzmann's weights. Their kT is set to two fifths of the phonons' energy, so that a parabolic band's current would be carried at that energy.", "For the coupling and the range of masses, a band is taken as a parabola in each direction, which understates α and the polaron's mass where it flattens further out. Where it doesn't reach the phonons' energy, the parabola is fitted where it comes nearest to that, and is rough. In the coupling, a split-off band counts by its Boltzmann factor at 300 K, or is left out if it's over 0.04 eV away and flat in some direction. A polaron's mass is the conductivity mass times the factor that Feynman's whole solution gives for the ellipsoid that best fits its band.", "The remaining notes are on the crystal's structure and ground state.", "Only estimates put some other structures of this formula higher, so one may still be lower. They rest partly on a stored DFT result in the DFT code's r²SCAN+rVV10, shifted by a fit to the scale of the DFT code's r²SCAN, and partly on a structure that a learned potential relaxed, and DFT didn't.", "Without spin–orbit coupling, a wide gap in r²SCAN of an oxide of Bi is typically within about 10% of the measured edge of absorption."]}, "run_times": {"this_property": ["r²SCAN DFPT Γ-point phonons, permittivity and Born charges with their ground state (36 atoms, 32 k-points, 128-point k-mesh for the field's response in a reduced basis): 1.7 h on 16 vCPUs (AMD EPYC).", "r²SCAN single point with band energies, 3 runs (36 atoms, 18 k-points): from 34 s (bands at 56 k-points) to 3.3 min (bands at 169 k-points) on 16 vCPUs, summing to 4.8 min.", "Together these used 29 vCPU-hours."]}}